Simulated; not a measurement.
{"formula": "MnPd7Ge2", "space_group": "I4/mmm", "property": "Bader charges", "method": {"name": "r²SCAN, with Bader's analysis of the density", "program": "our DFT code", "known_error": "In our tests on over 100 crystals, our DFT code's and VASP's mean charges of an element differed by 0.01 e in the median, and by about 0.3 e at most, in perchlorates, where our DFT code's match a calculation with all the electrons."}, "notes": ["Sites are numbered by element in the order of the structure's list, and are given only where an element's atoms differ by 0.05 e or more.", "A Bader charge is not an oxidation state: in a salt it's usually smaller, and in an alloy it also counts how the atoms share the space.", "Our own script averages the atoms' charges, and gives any maximum of the density on a bond between two like atoms of a non-metal or metalloid to those atoms.", "Electrons between the atoms, as in an electride, count as an atom's unless the density has a maximum there.", "The remaining notes are on the crystal's structure and ground state.", "r²SCAN can give a metal moments that are too large, or that the real one lacks, and can choose the wrong order."], "values": {"mean_charges_e": {"Mn": 0.97, "Pd": -0.29, "Ge": 0.53}, "charges_of_unlike_sites_e": {"Pd1": -0.35, "Pd2": -0.22, "Pd3": -0.31}, "mean_basin_volumes_Å3": {"Mn": 11.3, "Pd": 17.3, "Ge": 12.7}}, "structure": {"cell": {"a": 4.004, "c": 19.688}, "sites": [["Mn", "2a", 0, 0, 0], ["Pd", "2b", 0, 0, 0.5], ["Pd", "4d", 0, 0.5, 0.25], ["Pd", "8g", 0, 0.5, 0.0986], ["Ge", "4e", 0, 0, 0.3282]], "relaxed_in": "r²SCAN", "starting_structure": "a calculated one from the Alexandria database"}, "ground_state": {"method": "r²SCAN", "program": "our DFT code", "energy_above_hull_meV_per_atom": 15, "magnetic_order": "antiferromagnetic"}, "run_times": {"this_property": ["Our DFT code, r²SCAN single point with Bader charges (20 atoms, 288 k-points, spin-polarised): 43 s on 16 vCPUs (AMD EPYC)."]}}